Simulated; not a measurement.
{"formula": "SnSe", "space_group": "Pnma", "property": "Seebeck coefficient against doping and temperature", "of": {"carriers": "holes"}, "method": {"name": "Boltzmann equation at a constant relaxation time, on HSE06's bands with spin–orbit coupling, as our own script fitted them to its levels and r²SCAN's", "program": "The DFT code and BoltzTraP2 26.3.1", "known_error": "In our tests on 16 doped crystals with gaps under 1 eV in r²SCAN, it missed 66 measured coefficients by 20 μV/K in the median, and nine in ten by under 70. Our checks add no k-points between the lines that a note describes, so a value can occasionally be off by several times what they show, above all where many bands cross near an edge, as in a supercell."}, "notes": ["Each mass is that of one parabolic band with as many holes and the same conductivity or Seebeck coefficient. Those are of the holes alone, and count the undoped crystal's own among them.", "The values without an axis are for grains of all orientations side by side.", "While one sign of carrier conducts, the coefficient depends on how the relaxation time changes with energy, and not on its length. The second set of values has scattering in proportion to the density of states, which in doped crystals missed measurements by more, nearly always falling short, and sometimes had the wrong sign.", "The highest power factor is sought among the dopings of 10¹⁷ to 10²¹ per cm³ that give the coefficient the carriers' own sign, and leave the Fermi level within 0.5 eV of the gap.", "Doping only moves the Fermi level in the static crystal's bands, which is crude at 10²¹ per cm³. Phonon drag and polarons are left out, and whether the crystal can be so doped or so heated isn't calculated."], "caution": "Some of these results are doubtful; see the notes after them.", "structure": {"cell": {"a": 11.528, "b": 4.121, "c": 4.576}, "sites": [["Sn", "4c", 0.1179, 0.25, 0.1161], ["Se", "4c", 0.3536, 0.25, 0.0145]], "relaxed_in": "r²SCAN+rVV10", "starting_structure": "a calculated one from the Materials Project"}, "values": {"net_doping_per_cm3": [1e+18, 1e+19, 1e+20, 1e+21], "seebeck_coefficient_microvolt_per_K": {"300 K": [477, 283, 123, 29], "600 K": [586, 389, 205, 63], "900 K": [595, 448, 257, 99]}, "seebeck_coefficient_with_scattering_by_density_of_states_microvolt_per_K": {"300 K": [412, 217, 56, 9], "600 K": [517, 321, 144, 18], "900 K": [439, 382, 196, 36]}, "seebeck_coefficient_by_axis_microvolt_per_K": {"a": {"300 K": [483, 289, 124, 37], "600 K": [589, 392, 207, 86], "900 K": [535, 460, 270, 129]}, "b": {"300 K": [500, 308, 150, 27], "600 K": [610, 413, 224, 60], "900 K": [628, 463, 268, 96]}, "c": {"300 K": [458, 262, 91, 28], "600 K": [556, 359, 176, 57], "900 K": [570, 422, 234, 91]}}, "conductivity_over_relaxation_time_1e18_per_ohm_m_s": {"300 K": [0.091, 0.89, 7.0, 46], "600 K": [0.066, 0.65, 6.0, 43], "900 K": [0.058, 0.55, 5.2, 39]}, "conductivity_over_relaxation_time_by_axis_1e18_per_ohm_m_s": {"a": {"300 K": [0.034, 0.33, 2.7, 18], "600 K": [0.025, 0.25, 2.3, 18], "900 K": [0.024, 0.22, 2.1, 17]}, "b": {"300 K": [0.11, 1.0, 9.7, 82], "600 K": [0.095, 0.95, 9.2, 76], "900 K": [0.089, 0.86, 8.4, 68]}, "c": {"300 K": [0.13, 1.3, 8.7, 38], "600 K": [0.078, 0.77, 6.4, 36], "900 K": [0.059, 0.56, 5.1, 32]}}, "undoped_seebeck_coefficient_microvolt_per_K": {"600 K": -257, "900 K": -238}, "undoped_seebeck_coefficient_with_scattering_by_density_of_states_microvolt_per_K": {"600 K": -694, "900 K": -464}, "undoped_seebeck_coefficient_by_axis_microvolt_per_K": {"a": {"600 K": -550, "900 K": -554}, "b": {"600 K": -138, "900 K": -38}, "c": {"600 K": -246, "900 K": -233}}, "undoped_conductivity_over_relaxation_time_1e18_per_ohm_m_s": {"600 K": 0.00042, "900 K": 0.021}, "undoped_conductivity_over_relaxation_time_by_axis_1e18_per_ohm_m_s": {"a": {"600 K": 0.00023, "900 K": 0.016}, "b": {"600 K": 0.00053, "900 K": 0.026}, "c": {"600 K": 0.00048, "900 K": 0.022}}, "undoped_carriers_of_each_sign_per_cm3": {"600 K": 2200000000000000.0, "900 K": 1.3e+17}, "fermi_level_below_the_valence_band_top_eV": {"300 K": [-0.08, -0.02, 0.06, 0.28], "600 K": [-0.23, -0.11, 0.03, 0.27], "900 K": [-0.4, -0.22, -0.03, 0.24]}, "conductivity_mass_in_electron_masses": {"300 K": [0.31, 0.32, 0.4, 0.61], "600 K": [0.43, 0.43, 0.47, 0.66], "900 K": [0.51, 0.52, 0.54, 0.72]}, "seebeck_mass_in_electron_masses": {"300 K": [0.88, 0.89, 1.0, 0.95], "600 K": [1.0, 1.0, 1.1, 1.1], "900 K": [1.1, 1.1, 1.1, 1.2]}, "highest_power_factor_over_relaxation_time_1e10_W_per_m_K2_s": {"300 K": 11, "600 K": 27, "900 K": 44}, "doping_at_that_power_factor_per_cm3": {"300 K": 8e+19, "600 K": 2e+20, "900 K": 4e+20}, "seebeck_coefficient_at_that_power_factor_microvolt_per_K": {"300 K": 135, "600 K": 149, "900 K": 157}, "gap_of_these_bands_eV": 1.01}, "ground_state": {"method": "r²SCAN+rVV10", "program": "dft", "energy_above_hull_meV_per_atom": 0, "magnetic_order": "none"}, "notes_on_the_results": {"notes": ["The bands are r²SCAN's, corrected by a fit to HSE06's own levels at 38 k-points. Near the edges the fit misses a point that is left out of it by about 3 meV, on average.", "The bands have a gap of 1.01 eV, against a gap of 0.86 eV in r²SCAN with spin–orbit coupling.", "Within 0.3 eV of their top, the valence bands have maxima at a point near k = (0, 0, 0.45) (2 valleys), at a point near k = (0, 0, 0.32) (2 valleys) and at a point near k = (0, 0.29, 0) (2 valleys, 0.23 eV lower). Here k is in the reciprocal axes of the conventional cell. Valleys with a barrier of under 15 meV between them count as one. Where two bands cross, the interpolation can make the crossing look like a valley.", "The sums count the calculated bands' states within 1.2 eV of the band edges, with BoltzTraP2's limit on the Fermi function's argument (fd._FD_XMAX) set to 60. For the second set, our script finds the mean squared velocity at each energy in bins of 0.005 meV, on up to eight randomly shifted k-meshes.", "BoltzTraP2 interpolated the bands from 1,167 k-points that symmetry leaves distinct, and misses further points near the edges by about 5 meV. The crystal's lattice planes lie up to 11.5 Å apart, so each k-point near a band edge was put on a line of 12 across the zone, at right angles to those planes. As a check, the sums were repeated with lines of half as many, and with a Fourier series that is smoother from one line to the next, each time with other random shifts. That changes the given tables of Seebeck coefficients and conductivities by 1% or less, with a coefficient's size taken as at least 86 μV/K and at most 500.", "The undoped crystal's own electrons and holes change the coefficient by 10 μV/K or more up to 10¹⁸ per cm³ at 900 K, and the second set's often at heavier doping and lower temperature too. Those values hang on the gap, and on giving electrons and holes the same relaxation time.", "The undoped values hang on the gap, and the coefficient above all on the assumption that electrons and holes have the same relaxation time. At 600 K they hold only for a perfect crystal, since a real one's defects can outnumber so few carriers. At 300 K so few carriers cross the gap that they aren't given.", "The remaining notes are on the crystal's structure and ground state.", "At its size, the gap in r²SCAN+rVV10 is typically 20 to 40% too narrow, by our tests, and can be under half the real one."]}, "run_times": {"this_property": ["r²SCAN single point, 2 runs (8 atoms): 15 s (48 k-points) and 17 s (192 k-points) on 4 vCPUs (Intel Xeon).", "r²SCAN single point with band energies, 3 runs (8 atoms, 48 k-points): from 15 s (bands at 50 k-points) to 32 s (bands at 84 k-points) on 4 vCPUs (Intel Xeon), summing to 65 s.", "r²SCAN+SOC single point with band energies, 13 runs (8 atoms, 48 k-points): from 30 s (bands at 46 k-points) to 3.4 min (bands at 119 k-points) on 16 vCPUs, summing to 22 min.", "r²SCAN+SOC single point with band energies, 3 runs (8 atoms, 48 k-points): from 27 s (bands at 5 k-points) to 70 s (bands at 8 k-points) on 4 vCPUs, summing to 2.1 min.", "Gaussian-process model of a hybrid's correction to the bands, 3 runs: 1 to 2 s each on 4 vCPUs, summing to 5 s.", "HSE06+SOC single point with band energies, 2 runs (8 atoms, 18 k-points, light settings): 4.7 min (bands at 12 k-points) and 7.8 min (bands at 18 k-points) on 16 vCPUs (AMD EPYC).", "BoltzTraP2, band interpolation and Boltzmann transport, 3 runs (8 atoms, 8 bands): from 52 s (1,167 irreducible k-points) to 85 s (1,018 irreducible k-points) on 4 vCPUs (AMD EPYC), summing to 3.6 min.", "BoltzTraP2, band interpolation and search for valleys (8 atoms, 8 bands, 460 irreducible k-points): 33 s on 4 vCPUs (AMD EPYC).", "Together these used 9.8 vCPU-hours."]}}